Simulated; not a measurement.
{"step": "cyclo[C(CH3)(SiI3)CHCHCHCH]* → (MeCp)* + SiI3*", "abbreviations": {"MeCp": "methylcyclopentadienyl, C6H7"}, "face": "PtSi(011)", "about": "Part of a network of reactions for the thermal atomic layer deposition of PtSi on itself. The slab was cut from the crystal at rev-vdW-DF2's lattice (a = 5.657, b = 3.626, c = 5.967 Å), and is 8.2 Å thick, with its lowest 50% of atoms held and Si outermost. In rev-vdW-DF2 it had the lowest surface energy of 37 endings of 9 low-index faces that aren't polar, each in its smallest cell, at chemical potentials midway between those of the film's equilibria with its two neighbouring solids. In rev-vdW-DF2's tests of this slab with Cl, CO and an adatom, a finer k-mesh than the energies' moved an energy of adsorption by up to 0.02 eV (1.4%), and more held layers by 0.11 eV (9.7%), where the percentages are of those energies' mean size.", "method": "Plane-wave PAW DFT in our DFT code. rev-vdW-DF2 made the structures and vibrations, from starts that learned potentials proposed, and r²SCAN+rVV10, optB88-vdW and RPBE are single points on those structures. optB88-vdW is close kin to rev-vdW-DF2, so their agreement shows little, and RPBE has no dispersion, so it binds large fragments too weakly. A star marks what is adsorbed. Each fragment is alone in its cell on a clean face, where a film that grows is crowded and rough. Energies are electronic, with no zero-point energy unless they say so. The slab is Pt48Si48, with its lowest 48 atoms held, in a cell of 1.58 nm² by 27.5 Å, with a dipole correction. Its k-mesh is 2×2 shifted for structures and 2×2 shifted for energies, which are extrapolated from a Gaussian smearing of 0.2 eV. Each energy had a search for lower electronic states. rev-vdW-DF2's also tested for a magnet, and the other methods have spin only where it found one. Wavenumbers are with the slab held still, so by the reduced mass the stretch of a bond to one of its atoms is too low, by up to about half where that atom is much the lighter. Reactants and products are each at their lowest found, and apart, from runs that aren't among those timed here. For a metal complex that any cycle doses, a whole silane, H2, O2, O3 and N2O, that is only among the forms in which it lands from the gas. Free molecules and solids were relaxed in rev-vdW-DF2 too, in cells and meshes of their own, and each method has one cutoff for them and the slab. Atoms count as bonded within 1.22 times the sum of their covalent radii plus 0.1 Å, and hollows of different stacking aren't told apart.", "search": "The learned potential PET-MAD began 18 scans and 40 guesses with the bonds half made, and refined the lowest, which it also tried at 24 other places. Another learned potential climbed from 32 copies of the lowest tops. DFT tried 3 of the lowest paths, and a lower one may exist. Moves between sites and conformers are taken to be faster than the step. One calculator jumped between all these structures, which is the likely cause of any warning on its trajectory's energy.", "known_errors": ["Against 15 barriers of small molecules on Ru, Rh, Ir and NiAl, derived from measurements (three are those of functionals that match molecular beams, one of them RPBE), the mean absolute error was 0.41 eV (46% of the mean size) in rev-vdW-DF2, 0.50 (55%) in r²SCAN+rVV10, 0.35 (39%) in optB88-vdW and 0.16 (18%) in RPBE. On average rev-vdW-DF2 put the 7 from the gas 0.56 eV (77%) too low, the 5 splittings on the surface 0.29 eV (31%) too low and the 3 recombinations 0.28 eV (22%) too high. In rev-vdW-DF2, 29 differences between them of over 0.2 eV (0.87 on average) were 58% off, and 86% had the right sign. So rev-vdW-DF2 missed our pass mark (0.2 eV and 25%, with differences under 50% off and 85% right in sign). RPBE met it. Trends between faces are barely tested. No measured case had a halogen, a precursor or a large ligand, or was on Mo or a silicide.", "A random 162 steps were searched again on PET-MAD alone, about three times as hard and from another seed. In rev-vdW-DF2 its top was over 0.1 eV lower (about 14% of a typical barrier) in 24, and that much higher in 11. Only 10 of the lower ones were converged saddles that lead to the products, and those were at most 0.5 eV lower.", "As a test of the program alone, VASP made r²SCAN+rVV10 single points on the same structures for 1099 steps of smaller fragments without spin. Its barriers differed from our DFT code's by a mean 0.004 eV (0.6% of their mean size), and by at most 0.03."], "outcome": "The top is a saddle that was converged on DFT's forces, with a negative curvature along its mode. DFT relaxations from its two sides gave the structures before and after it. Those could stop at 0.05 eV/Å, so either may be a shelf and no true minimum.", "top_above_the_reactants_eV": {"rev-vdW-DF2": 1.07, "r²SCAN+rVV10": 1.3, "optB88-vdW": 0.97, "RPBE": 0.84, "range": "0.46 eV, 44% of their mean size (0.33 eV without RPBE)"}, "top_above_the_free_molecule_eV": {"rev-vdW-DF2": -0.82, "r²SCAN+rVV10": -0.97, "optB88-vdW": -0.93, "RPBE": 0.48, "range": "1.45 eV, 181% of their mean size (0.15 eV without RPBE)", "signs": "differ, but only by RPBE's"}, "reaction_energy_eV": {"rev-vdW-DF2": -0.9, "r²SCAN+rVV10": -0.98, "optB88-vdW": -0.89, "RPBE": -0.92, "range": "0.09 eV, 10% of their mean size (0.09 eV without RPBE)", "signs": "agree"}, "rates": {"about": "By transition-state theory, at kT/h over the highest in free energy of the top and the two sides, with no tunnelling, diffusion or count of equivalent paths. Where two fragments meet, a constant is per site, and is to be multiplied by both coverages. The adsorbate's atoms vibrate harmonically on a rigid slab, with imaginary modes and those under 50 cm⁻¹ raised to that, which understates the entropy of what is loosely bound.", "°C": [200, 300, 400], "forward": {"rev-vdW-DF2_zero_point_change_to_the_top_eV": -0.06, "rev-vdW-DF2_prefactor_over_the_top_at_300_°C_per_s": "8.6e+13", "log10_rate_constant_per_s": {"rev-vdW-DF2": [3.1, 5.1, 6.5], "r²SCAN+rVV10": [0.6, 3.0, 4.7], "optB88-vdW": [4.2, 5.9, 7.2], "RPBE": [5.5, 7.1, 8.2], "range": [4.9, 4.1, 3.5], "range_without_RPBE": [3.6, 2.9, 2.5]}}, "backward": {"rev-vdW-DF2_zero_point_change_to_the_top_eV": -0.03, "rev-vdW-DF2_prefactor_over_the_top_at_300_°C_per_s": "9.6e+12", "log10_rate_constant_per_s": {"rev-vdW-DF2": [-7.7, -4.0, -1.5], "r²SCAN+rVV10": [-11.1, -6.8, -3.8], "optB88-vdW": [-6.6, -3.1, -0.7], "RPBE": [-5.5, -2.2, 0.1], "range": [5.6, 4.6, 3.9], "range_without_RPBE": [4.5, 3.7, 3.1]}}, "from_the_gas": {"about": "Of an ideal gas that is trapped at every collision, and then either leaves or takes this step, on 15 sites a nm².", "collisions_per_site_and_s_at_10_Pa": [3700.0, 3300.0, 3100.0], "log10_chance_per_collision": {"rev-vdW-DF2": [0.0, 0.0, -0.2], "r²SCAN+rVV10": [0.0, 0.0, 0.0], "optB88-vdW": [0.0, 0.0, 0.0], "RPBE": [-11.2, -10.2, -9.5], "range": [11.2, 10.2, 9.5], "range_without_RPBE": [0.0, 0.0, 0.2]}}}, "in_rev-vdW-DF2": {"apart": {"cyclo[C(CH3)(SiI3)CHCHCHCH]*": "C to 1 Si (×2)", "(MeCp)*": "C to 1 Si (×2); C to 1 Pt", "SiI3*": "Si to 1 Si"}, "along_the_path": {"before": {"eV_against_the_top_on_the_structures_mesh": -0.93, "parting_C5–Si6_Å": 1.93, "bonded": "C to 1 Si (×2)"}, "top": {"eV_against_the_top_on_the_structures_mesh": 0.0, "parting_C5–Si6_Å": 2.68, "bonded": "I to 1 Si; C to 1 Si (×2)"}, "after": {"eV_against_the_top_on_the_structures_mesh": -0.8, "parting_C5–Si6_Å": 6.06, "bonded": "I to 1 Si (×3); C to 1 Si (×2)"}}, "at_the_top": {"bonds_to_the_slab_Å": {"I9–Si(s)": [2.61], "C10–Si(s)": [1.97], "C12–Si(s)": [2.02]}, "own_bonds_Å": {"C1–C5": 1.5, "Si6–I7": 2.52, "Si6–I8": 2.54, "Si6–I9": 3.01, "C5–C10": 1.49, "C10–C12": 1.56, "C12–C14": 1.47, "C5–C16": 1.43, "C14–C16": 1.37}, "bader_charge_e": -1.1, "bader_charges_e": {"C1": 0.01, "C5": -0.05, "Si6": 0.86, "I7": -0.42, "I8": -0.4, "I9": -0.33, "C10": -0.56, "C12": -0.5, "C14": -0.02, "C16": -0.02}, "work_function_eV": {"clean": 5.07, "with_it": 4.7}, "largest_move_of_a_slab_atom_Å": 0.25, "wavenumbers_cm-1": "99i 7 15 19 30 37 47 56 68 78 94 147 150 171 194 233 254 301 330 350 386 559 598 630 769 787 849 878 912 941 967 977 997 1022 1085 1145 1197 1233 1254 1352 1379 1417 1425 1470 2874 2876 2934 2979 3028 3094 3113", "structure_Å": "C1 0.00 0.00 2.69; H2 0.48 -0.69 1.97; H3 0.21 1.02 2.35; H4 0.48 -0.16 3.67; C5 -1.46 -0.32 2.74; Si6 -2.06 1.88 4.15; I7 -1.55 2.87 6.41; I8 -4.52 2.32 3.75; I9 -0.94 4.10 2.45; C10 -2.42 0.05 1.67; H11 -2.86 1.07 1.79; C12 -3.58 -0.99 1.75; H13 -4.56 -0.51 1.93; C14 -3.16 -1.88 2.84; H15 -3.73 -2.75 3.15; C16 -1.96 -1.50 3.38; H17 -1.42 -2.04 4.16; Si(s) -0.38 3.86 -0.09; Si(s) -1.69 0.38 -0.13; Si(s) -3.89 -1.91 -0.02"}}, "notes": ["cyclo[C(CH3)(SiI3)CHCHCHCH]* is taken as it lands from the gas, with no full bond from its Si to the slab. A form with one may be much lower, and may be the one in which it lands on another face."], "doubts": ["Some of these results are doubtful; see the notes after them."], "notes_on_the_results": {"doubts": ["SiI3* has a pose 0.46 eV lower in rev-vdW-DF2 that counts as broken, though its Si–I distance is only 3.31 Å, so its energy depends on where a bond is taken to end."]}, "run_times": ["a search for a fragment's poses with the learned potential PET-MAD (113 atoms): 1,467 s on 16 vCPUs (AMD EPYC).", "a search for a step's saddles with the learned potential PET-MAD (113 atoms): 3,913 s on 16 vCPUs (Intel Xeon).", "rev-vdW-DF2 search for a saddle and its ends in our DFT code, with the learned potential PET-MAD choosing the steps, 2 runs (113 atoms): 1,085 to 1,458 s each on 16 vCPUs (AMD EPYC, Intel Xeon).", "rev-vdW-DF2 relaxation of a slab in our DFT code (96 atoms): 43 s on 16 vCPUs (AMD EPYC).", "rev-vdW-DF2 single point on a slab in our DFT code, with a search for lower electronic states, 3 runs (96 to 113 atoms): 36 to 999 s each on 16 vCPUs (AMD EPYC, Intel Xeon).", "r²SCAN+rVV10 single point on a slab in our DFT code, with a search for lower electronic states, 2 runs (96 to 113 atoms): 139 to 177 s each on 16 vCPUs (AMD EPYC).", "optB88-vdW single point on a slab in our DFT code, with a search for lower electronic states, 2 runs (96 to 113 atoms): 39 to 55 s each on 16 vCPUs (AMD EPYC).", "RPBE single point on a slab in our DFT code, with a search for lower electronic states, 2 runs (96 to 113 atoms): 25 to 57 s each on 16 vCPUs (AMD EPYC, Intel Xeon).", "searches for saddles and their ends with a learned potential, and not DFT (113 atoms): 59 s on one shared H100.", "rev-vdW-DF2 force constants of an adsorbate by finite differences in our DFT code, 3 runs (113 atoms): 838 to 1,847 s each on 16 vCPUs (AMD EPYC, Intel Xeon)."]}